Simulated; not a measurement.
{"formula": "Cu2Zn3(AsO4)4", "space_group": "P1", "property": "band gap under pressure", "method": {"name": "r²SCAN, from cells of slightly less and more volume with the shape and atoms relaxed, at 0 K", "program": "dft", "known_error": "In our tests of r²SCAN on nine mostly stiff crystals without moments, the gap's dE/d ln V was on average 1.0 eV from the measured one and its dE/dP 7 meV per GPa, though a soft crystal's error per GPa can be many times that."}, "notes": ["The remaining notes are on the crystal's structure and ground state.", "The gap of an oxide of Zn, Cd, In or tetravalent Sn in r²SCAN is often half the real one."], "caution": "Some of these results are doubtful; see the notes after them.", "values": {"gap_slope_with_pressure_meV_per_GPa": 9.0, "gap_slope_with_log_volume_eV": -0.39, "least_direct_gap_slope_with_log_volume_eV": -0.32, "hydrostatic_bulk_modulus_GPa": 43.7}, "structure": {"cell": {"a": 5.305, "b": 6.887, "c": 9.246, "alpha": 81.32, "beta": 79.68, "gamma": 69.6}, "sites": [["Cu", "1a", 0, 0, 0], ["Cu", "1a", 0.4807, 0.0022, 0.4871], ["Zn", "1a", 0.1139, 0.6868, 0.6529], ["Zn", "1a", 0.3837, 0.312, 0.8619], ["Zn", "1a", 0.8445, 0.3523, 0.3469], ["As", "1a", 0.0269, 0.7853, 0.3188], ["As", "1a", 0.4658, 0.2244, 0.177], ["As", "1a", 0.5567, 0.7787, 0.8082], ["As", "1a", 0.9759, 0.2283, 0.676], ["O", "1a", 0.1742, 0.9923, 0.6145], ["O", "1a", 0.1858, 0.8635, 0.1523], ["O", "1a", 0.1822, 0.362, 0.6911], ["O", "1a", 0.251, 0.692, 0.4397], ["O", "1a", 0.228, 0.3299, 0.0648], ["O", "1a", 0.2771, 0.1634, 0.3411], ["O", "1a", 0.3294, 0.9954, 0.885], ["O", "1a", 0.3991, 0.6096, 0.7958], ["O", "1a", 0.6256, 0.3865, 0.1941], ["O", "1a", 0.6848, 0.8581, 0.6299], ["O", "1a", 0.6809, -0.0019, 0.1037], ["O", "1a", 0.7478, 0.3511, 0.564], ["O", "1a", 0.7911, 0.0224, 0.3759], ["O", "1a", 0.8045, 0.1705, 0.8451], ["O", "1a", 0.855, 0.6322, 0.3067], ["O", "1a", 0.859, 0.6894, 0.8646]], "relaxed_in": "r²SCAN", "starting_structure": "a calculated one from the Alexandria database"}, "ground_state": {"method": "r²SCAN", "program": "dft", "energy_above_hull_meV_per_atom": 90, "band_gap_eV": 0.89, "magnetic_order": "none"}, "notes_on_the_results": {"notes": ["With 2% less and more volume (steps of 0.02 in ln V), and the shape and atoms relaxed, the pressure changes by +0.93 and −0.82 GPa, which is a bulk modulus of 43.7 GPa. Each 1% of volume changes a by 0.37%, b by 0.44% and c by 0.08%, and the angles too.", "The r²SCAN gap changes by +9 meV when squeezed and by −6 meV when stretched, so dE/d ln V is −0.39 eV and dE/dP is 9.0 meV per GPa.", "The least direct gap changes by +10 meV when squeezed and by −3 meV when stretched, so its dE/d ln V is −0.32 eV and its dE/dP is 7.4 meV per GPa. The two sides differ, so that slope is rough.", "A slope of under 1 eV in the volume is within the method's error, so even its sign is unsure."]}, "run_times": {"this_property": ["r²SCAN relaxation in a fixed cell, 11 runs (25 atoms, 140 k-points): from 31 s (2 steps) to 5.6 min (6 steps) on 16 vCPUs, summing to 21 min.", "r²SCAN single point with band energies, 3 runs (25 atoms, 90 k-points): from 42 s (bands at 65 k-points) to 43 s (bands at 71 k-points) on 16 vCPUs (Intel Xeon), summing to 2.1 min.", "Together these used 6.2 vCPU-hours."]}}